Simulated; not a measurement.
{"formula": "BaCrO4", "space_group": "Pnma", "property": "the gap and the moments in a hybrid functional", "method": {"name": "a hybrid functional, starting from the crystal as relaxed in r²SCAN", "program": "dft", "settings": {"hybrid": "r2SCANh"}, "run_in": "r²SCANh", "as_run": ["The DFT code calculated the crystal as relaxed in r²SCAN, with no atom moved, in r²SCANh, which has 10% exact exchange at every range, with the rest of exchange and correlation from r²SCAN."], "in_general": "Bands and any moments are made self-consistent in the hybrid from the ground state's magnetic order, with atoms held and without spin–orbit coupling. The less a crystal screens, the more exact exchange it needs. In our tests against 125 nonmagnetic solids' measured gaps, HSE06 was mostly nearer where PBE0 gave under 5 eV, which averaged 0.5 too wide. PBE0 was nearer above. Beyond 6.5 eV both fell short. The DFT code gives the levels and the moments, and our own scripts find the band edges among them."}, "notes": ["The DFT code calculated the crystal as relaxed in r²SCAN, with no atom moved, in r²SCANh, which has 10% exact exchange at every range, with the rest of exchange and correlation from r²SCAN."], "values": {"band_gap_by_r²SCANh_in_eV": 4.08}, "structure": {"cell": {"a": 9.102, "b": 5.534, "c": 7.337}, "sites": [["Ba", "4c", 0.1836, 0.25, 0.1556], ["Cr", "4c", 0.058, 0.25, 0.6939], ["O", "4c", 0.1822, 0.25, 0.5334], ["O", "4c", 0.3907, 0.25, 0.8856], ["O", "8d", 0.0816, 0.0091, 0.8222]], "relaxed_in": "r²SCAN", "starting_structure": "a calculated one from the Materials Project"}, "notes_on_the_results": {"notes": ["Band gap (r²SCANh): 4.08 eV, indirect, from the zone-boundary point k = (0.5, 0, 0.5) to Γ. The least direct gap is 4.11 eV, at Γ. r²SCAN's own gap is 3.24 eV, and its least direct gap is 3.26 eV. Here k is in the reciprocal axes of the conventional cell."]}, "run_times": {"this_calculation": ["r²SCANh single point with band energies (24 atoms, 18 k-points, bands at 6 k-points): 2.5 min on 16 vCPUs (Intel Xeon)."]}}